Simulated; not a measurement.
{"formula": "CaSc2O4", "space_group": "Cmcm", "property": "point defect", "of": {"defect": "O vacancy", "site": ["O", "4c", 0, 0.4505, 0.25]}, "method": {"name": "HSE06 supercell at one k-point, with the atoms held where r²SCAN left them after a search in PBEsol, and corrected for its size", "program": "VASP 6.6.1, with our DFT code for the band gap and the permittivities, and pydefect 0.10.1 for the correction", "known_error": "Seven anion vacancies' levels were 0.5 eV from measured ones on average."}, "notes": ["The remaining notes are on the crystal's structure and ground state.", "The gap in r²SCAN is typically 20 to 30% too narrow, by our tests."], "caution": "Some of these results are doubtful; see the notes after them.", "values": {"host_band_gap_eV": 4.49, "stable_charges": [2, 1, 0], "further_charges_may_be_stable": true, "transition_levels": [{"charges": "+2/+1", "above_valence_band_eV": 3.04, "below_conduction_band_eV": 1.45}, {"charges": "+1/0", "above_valence_band_eV": 4.41, "below_conduction_band_eV": 0.07}]}, "structure": {"cell": {"a": 3.111, "b": 10.277, "c": 10.363}, "sites": [["Ca", "4c", 0, 0.1121, 0.25], ["Sc", "8f", 0, 0.3663, 0.0724], ["O", "4a", 0, 0, 0], ["O", "4c", 0, 0.4505, 0.25], ["O", "8f", 0, 0.2657, 0.61]], "relaxed_in": "r²SCAN", "starting_structure": "a calculated one from the Alexandria database"}, "ground_state": {"method": "r²SCAN", "program": "our DFT code", "energy_above_hull_meV_per_atom": 16, "magnetic_order": "none"}, "notes_on_the_results": {"notes": ["Charges from +2 to 0 were calculated, in a supercell of 98 atoms whose images lie 10.3 Å apart. There, at one mean-value k-point, away from Γ, VASP relaxed eight defect structures with PBEsol, and then, with r²SCAN, the best at each charge that the defect held. A relaxation stops, often at its first step in the second functional, once it is predicted to gain under 4 meV more in the first or 8 meV in the second, and that gain is counted. One that runs out of steps may have up to 50 meV left. The size correction (after Kumagai and Oba) uses a static permittivity of 18 to 23 by axis. Of three sites it is on the one that is lowest at a charge of +2, by 0.25 and 1.02 eV in PBEsol. Its other charges were started only there, and on another site its levels may differ.", "VASP then ran HSE06 on three of the defect's structures and on the perfect cell, with the atoms held. Those are the states that were stable in r²SCAN or might become so, and the hybrid hasn't tested any other charge. The valence-band top is the perfect cell's highest level, moved by r²SCAN's step from its k-point to the true top, and the gap of 4.5 eV is HSE06's by our DFT code.", "As the Fermi level rises through the gap, the defect's charge goes from +2 to +1, then 0. (+2/+1) lies 3.04 eV above the valence-band top and 1.45 eV below the conduction-band bottom. (+1/0) lies 4.41 eV above the valence-band top and 0.07 eV below the conduction-band bottom. No negative state was found to be stable in the gap.", "Counting from the valence-band top, the study from r²SCAN's energies, in the same gap, has (+2/+1) at 2.98 eV; (+1/0) at 4.34 eV.", "At a charge of +2, its 2 nearest Sc (at first 2.03 Å away) move about 0.25 Å outwards, and its 2 nearest Ca (at first 2.28 Å away) move about 0.15 Å outwards. At a charge of +1, with one unpaired electron and 75% of the atoms' spin on two Sc and two Ca, its 2 nearest Sc (at first 2.03 Å away) move about 0.15 Å outwards, and its 2 nearest Ca (at first 2.28 Å away) move about 0.05 Å outwards. At a charge of 0, its 2 nearest Sc (at first 2.03 Å away) move about 0.05 Å outwards, and its 2 nearest Ca (at first 2.28 Å away) move by under 0.05 Å on average.", "No run was made at a negative charge, since the search stops where PBEsol shows no level of the defect's own for more electrons, so such a state isn't ruled out.", "HSE06 often makes so wide a gap too narrow, by a few tenths of an eV or, in the widest, by over 2 eV, so levels may lie further from one edge or both than is given, and one just inside the true gap may be missed.", "The remaining notes are on the crystal's structure and ground state.", "The crystal lies 16 meV per atom above another structure of this formula, a measured one (COD 1528585) in space group Pnma."]}, "run_times": {"this_property": ["Our DFT code, r²SCAN single point (14 atoms, 80 k-points): 13 s on 4 vCPUs (AMD EPYC).", "Our DFT code, HSE06 single point (14 atoms, 48 k-points): 42 s on 16 vCPUs (AMD EPYC).", "Our DFT code, r²SCAN single point with band energies (14 atoms, 108 k-points, bands at 4 k-points): 12 s on 4 vCPUs (AMD EPYC).", "Our DFT code, r²SCAN DFPT Γ-point phonons, permittivity and Born charges with their ground state (14 atoms, 80 k-points, further k-points of its own for the field's response): 26 s on 16 vCPUs (AMD EPYC).", "pydefect, finite-size charge corrections, 9 runs: 2 to 5 s each on 4 vCPUs, summing to 30 s.", "Its runs, timed or not, include those on the perfect crystal, and the semilocal search for the defect's structures."]}}